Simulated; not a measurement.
{"material": "amorphous SiO₂/largely crystalline HfO₂ with an oxide layer of U, at 10.9×10¹⁴ cations/cm²", "family": "thinner and thicker dipole layers between amorphous silica and largely crystalline hafnia", "design": {"dopant": "U", "codopant": null, "share": 50, "cations": 12}, "added_cations_1e14_per_cm2": {"U": 10.88}, "method": "Learned potentials made this structure. NEP89 quenched the two films, and PET-MAD relaxed them, and then, with every mass set to 25 u, melted the middle of the stack at 5000 K, held it at 3200 K for 4.5 ps, cooled it to 1400 K in 9 ps and then to 100 K, and relaxed it. r²SCAN at 500 eV (PAW, Γ point, dipole correction) then relaxed it for up to 12 steps, towards 0.12 eV/Å. Atoms tagged 0 stayed where the potentials put them, and those tagged 2 moved as one body. The undoped stacks' and crystalline oxides' values were calculated beforehand in the DFT code, with the same PAW files. A threshold shift is the vacuum step of a blank, which is the same stack with a layer of HfO₂, less this stack's. The blank's layer has as many cations as this one. What HSE06 adds to the blank is taken from a blank with eight. No cell was tested for whether bonds still join the silica to the hafnia.", "check_against_measurements": "At this dose the method failed its check. With La, Al and Y, mean shifts from the blank were 0.37 V off, where predicting no shift gives 0.29, though the three came out in the measured order. From the stack with no layer, which wasn't the check's zero, they were 0.20 V off. The measured values were interpolated or scaled from other doses, and the other elements and quantities are unchecked at this one. No measured shift was compared for U.", "limits": "There is no silicon channel, gate metal or fixed charge, and the layer was put at the interface by hand. The potentials have no explicit long-range electrostatics. PET-MAD's energies favour large dipoles more than r²SCAN's do, so it probably exaggerates differences between layers. The slab's free faces can set its gap. The melt's height is fixed by an assumed volume for each oxide, which the added thickness mostly repeats.", "note": "This is one small glass. Its step scatters from glass to glass by 0.6 to 1.2 V, depending on the layer, so only the mean of many is a prediction. A state's shares are as the DFT code divides it among the atoms, and another division would give other shares.", "zero_of_the_shifts": "The blank only adds HfO₂ to HfO₂, which should shift nothing, yet its vacuum step lies 0.41 ± 0.05 V from that of the stack with no layer, for an unknown cause. So the zero of these shifts is unsure by about that much, and those from the blank were mostly more negative than the measured ones. This layer's mean shift is negative from the blank and positive from the stack with no layer, so the calculation doesn't show which way it moves a threshold.", "threshold_shift_of_all_cells_V": {"mean": -0.301, "standard_error": 0.068, "cells": 117, "mean_from_the_stack_with_no_layer": 0.096}, "r2SCAN": {"vacuum_step_hafnia_less_silica_eV": -1.671, "slab_gap_eV": 1.668, "highest_filled_state_shares": {"O": 0.95, "Si": 0.0, "Hf": 0.04, "U": 0.01}, "lowest_empty_state_shares": {"O": 0.11, "Si": 0.0, "Hf": 0.0, "U": 0.88}, "threshold_shift_V": 0.318, "largest_force_left_eV_per_angstrom": 0.575, "dopants": {"U": {"effective_coordination_number": 4.17, "oxygen_bond_angstrom": 1.985, "share_of_its_oxygens_on_Si": 0.17, "share_of_its_oxygens_on_Hf": 0.4}}, "Si_O_Si_bridges": 43, "oxygens_on_one_Si": 10, "O_O_bonds": 0}, "structure_from_the_learned_potentials": {"cell_angstrom": [10.5, 10.5, 33.0], "elements": "O O O O Si Si O Si Si Si Si O O Si O O O O Si O O O Si O O O Si Si O Si Si Si Si O O O O Si O O O Si O Si O O O O Si O O O O O O Si Si O Si O O O O O Si O O O O Si O O Hf O O O O O O O O O O O O O O Hf O Hf O Hf O O Hf O O O O O Hf Hf O Hf O O O O O Hf O Hf Hf Hf O Hf O Hf O Hf O O O O O O Hf Hf Hf O Hf O O O Hf Hf Hf O O O O Hf Hf O O O O O O O O O O U O O O O O O O O O O U U O O U O O O O U O O O U U O U O O O O U O U O U U O", "tags": "111001101011111101001001001001000101011101111011100000110100111010100101112111121122211222112212121121212222222112221212121211122212112121121112111111111111111111111111111111111111111111111111", "positions_angstrom": [[1.258, 2.9, 9.843], [7.214, 5.263, 17.71], [2.727, 9.171, 20.14], [1.158, 9.436, 7.441], [10.282, 9.322, 8.247], [6.628, 5.677, 12.562], [4.498, 8.516, 12.887], [3.871, 9.848, 6.755], [1.361, 1.703, 10.882], [7.702, 5.45, 6.707], [3.731, 0.248, 9.607], [4.111, 6.842, 10.905], [1.892, 2.295, 12.282], [1.042, 9.746, 13.93], [10.031, 2.147, 20.218], [10.435, 6.645, 13.018], [6.388, 6.367, 6.508], [10.426, 0.997, 11.119], [8.786, 3.986, 9.1], [4.925, 8.612, 6.585], [10.155, 4.802, 9.354], [4.45, 1.598, 9.077], [5.206, 7.167, 7.268], [8.992, 9.649, 12.308], [5.641, 7.363, 8.833], [8.546, 9.056, 5.667], [4.066, 7.015, 12.521], [4.771, 2.083, 7.563], [7.656, 3.997, 5.972], [1.136, 4.508, 9.886], [1.164, 9.407, 5.829], [3.706, 4.853, 8.164], [9.131, 0.048, 6.07], [4.865, 4.904, 9.306], [3.899, 6.18, 7.228], [7.601, 6.725, 13.316], [9.299, 10.493, 7.7], [8.253, 3.144, 12.102], [3.482, 7.738, 22.02], [1.383, 5.208, 11.305], [9.624, 7.906, 7.787], [10.306, 9.891, 11.37], [2.57, 6.802, 13.046], [7.808, 0.086, 13.017], [4.611, 9.912, 10.63], [0.422, 7.996, 5.421], [2.324, 0.575, 10.291], [6.617, 6.051, 10.969], [5.345, 6.295, 10.01], [3.931, 3.467, 7.332], [6.352, 2.299, 7.431], [4.395, 0.877, 6.52], [0.125, 0.099, 5.364], [2.744, 9.601, 5.57], [7.908, 1.634, 12.544], [3.523, 0.717, 14.372], [9.46, 7.758, 6.151], [1.02, 9.355, 12.327], [7.792, 2.586, 6.778], [8.871, 6.288, 5.931], [4.671, 0.916, 15.477], [8.211, 3.388, 10.481], [5.838, 5.8, 23.138], [8.246, 1.367, 5.788], [4.949, 9.893, 12.196], [8.867, 2.793, 7.989], [9.727, 3.462, 12.683], [2.251, 5.004, 8.862], [7.91, 5.144, 8.312], [1.316, 5.821, 12.798], [3.472, 9.816, 8.343], [10.358, 9.254, 9.873], [1.193, 2.589, 21.055], [0.892, 7.817, 21.852], [1.666, 9.49, 27.634], [5.949, 2.697, 23.659], [0.663, 9.511, 23.702], [4.697, 2.926, 18.522], [2.677, 1.768, 19.785], [6.908, 5.991, 27.636], [3.345, 9.526, 23.964], [5.889, 9.366, 23.769], [1.98, 7.739, 25.817], [9.723, 9.494, 27.584], [9.72, 5.999, 27.591], [2.858, 4.391, 22.013], [0.574, 2.696, 23.135], [5.76, 0.742, 27.205], [4.51, 4.249, 25.624], [8.352, 5.995, 26.114], [8.259, 4.276, 22.044], [4.807, 7.588, 23.523], [4.51, 0.742, 25.618], [7.236, 4.244, 25.821], [7.45, 6.154, 21.909], [7.235, 0.743, 25.82], [5.319, 10.103, 19.82], [4.466, 6.002, 27.582], [8.584, 6.042, 23.911], [2.761, 8.107, 17.653], [5.764, 4.243, 27.208], [4.744, 0.742, 23.589], [7.234, 7.744, 25.823], [4.421, 4.118, 23.461], [1.983, 0.742, 25.816], [9.762, 0.743, 25.63], [9.722, 2.493, 27.585], [6.909, 9.494, 27.636], [1.981, 4.246, 25.811], [3.098, 9.491, 26.1], [4.467, 9.494, 27.573], [10.195, 0.854, 23.51], [2.182, 9.571, 22.221], [0.518, 0.741, 27.211], [9.762, 4.246, 25.631], [5.76, 7.743, 27.209], [8.598, 7.833, 22.146], [0.518, 4.242, 27.212], [3.686, 0.476, 21.912], [0.516, 7.74, 27.215], [1.024, 0.662, 21.856], [1.664, 5.988, 27.635], [8.64, 9.484, 24.037], [1.665, 2.495, 27.628], [5.87, 7.391, 18.719], [6.742, 1.302, 17.327], [7.418, 2.422, 22.302], [3.101, 5.993, 26.103], [8.35, 9.493, 26.112], [4.468, 2.494, 27.572], [9.858, 4.348, 23.426], [6.909, 2.493, 27.632], [1.197, 6.806, 19.49], [2.557, 9.9, 14.474], [8.352, 2.493, 26.111], [10.026, 7.783, 23.563], [3.099, 2.495, 26.098], [3.421, 2.425, 24.002], [8.69, 2.559, 23.996], [9.763, 7.74, 25.63], [4.839, 3.016, 21.358], [4.55, 8.132, 20.157], [7.421, 9.528, 22.402], [4.51, 7.742, 25.62], [1.862, 4.277, 19.546], [0.334, 4.649, 21.518], [9.252, 5.589, 15.359], [7.864, 9.579, 17.859], [6.276, 5.122, 20.387], [4.15, 0.318, 17.887], [8.271, 6.745, 19.913], [10.48, 9.78, 19.327], [7.83, 7.705, 16.057], [1.348, 8.902, 18.436], [5.117, 5.918, 13.125], [6.524, 9.989, 12.267], [1.45, 6.112, 16.442], [1.453, 4.642, 13.894], [6.176, 0.72, 22.112], [0.659, 6.01, 23.585], [8.682, 0.786, 22.227], [1.58, 0.318, 17.345], [3.753, 6.256, 19.902], [0.278, 0.682, 14.029], [9.159, 7.334, 14.509], [1.858, 6.047, 21.675], [4.216, 0.656, 12.912], [10.234, 2.934, 15.572], [6.287, 10.283, 16.433], [9.181, 1.816, 17.822], [2.595, 1.973, 14.84], [0.221, 8.684, 14.854], [9.919, 4.61, 17.886], [5.27, 5.119, 18.79], [9.939, 7.656, 17.656], [7.142, 4.16, 12.727], [5.492, 8.822, 15.829], [0.762, 2.704, 13.953], [8.648, 0.75, 19.245], [7.418, 3.302, 15.582], [8.048, 7.392, 18.121], [2.037, 3.288, 17.106], [7.101, 2.047, 20.179], [7.698, 10.333, 14.598], [7.977, 9.864, 20.356], [8.646, 3.9, 16.712], [3.444, 5.983, 23.997], [3.039, 1.731, 17.449], [4.083, 5.289, 17.388], [1.673, 5.351, 18.03], [4.886, 1.44, 20.275], [6.032, 7.92, 21.629]]}, "structure_after_r2SCAN": {"cell_angstrom": [10.5, 10.5, 33.0], "elements": "O O O O Si Si O Si Si Si Si O O Si O O O O Si O O O Si O O O Si Si O Si Si Si Si O O O O Si O O O Si O Si O O O O Si O O O O O O Si Si O Si O O O O O Si O O O O Si O O Hf O O O O O O O O O O O O O O Hf O Hf O Hf O O Hf O O O O O Hf Hf O Hf O O O O O Hf O Hf Hf Hf O Hf O Hf O Hf O O O O O O Hf Hf Hf O Hf O O O Hf Hf Hf O O O O Hf Hf O O O O O O O O O O U O O O O O O O O O O U U O O U O O O O U O O O U U O U O O O O U O U O U U O", "tags": "111001101011111101001001001001000101011101111011100000110100111010100101112111121122211222112212121121212222222112221212121211122212112121121112111111111111111111111111111111111111111111111111", "positions_angstrom": [[1.154, 2.97, 9.849], [7.773, 5.565, 18.033], [3.393, 9.245, 20.521], [1.158, 9.436, 7.441], [10.282, 9.322, 8.247], [6.587, 5.614, 12.617], [4.524, 8.496, 12.946], [3.871, 9.848, 6.755], [1.308, 1.75, 10.837], [7.702, 5.45, 6.707], [3.678, 0.273, 9.596], [4.114, 6.869, 10.915], [1.896, 2.299, 12.235], [1.096, 9.832, 13.949], [10.822, 2.206, 20.437], [10.362, 6.726, 13.065], [6.388, 6.367, 6.508], [10.397, 1.006, 11.099], [8.786, 3.986, 9.1], [4.925, 8.612, 6.585], [10.124, 4.867, 9.316], [4.45, 1.598, 9.077], [5.206, 7.167, 7.268], [9.045, 9.552, 12.14], [5.641, 7.363, 8.833], [8.546, 9.056, 5.667], [4.046, 7.014, 12.529], [4.771, 2.083, 7.563], [7.656, 3.997, 5.972], [1.093, 4.579, 9.868], [1.164, 9.407, 5.829], [3.706, 4.853, 8.164], [9.131, 0.048, 6.07], [4.859, 4.916, 9.322], [3.899, 6.18, 7.228], [7.557, 6.581, 13.509], [9.299, 10.493, 7.7], [8.236, 3.084, 12.122], [4.223, 7.864, 22.431], [1.282, 5.285, 11.298], [9.624, 7.906, 7.787], [10.399, 9.893, 11.318], [2.525, 6.861, 13.012], [7.851, -0.052, 12.82], [4.433, 9.977, 10.742], [0.422, 7.996, 5.421], [2.235, 0.645, 10.168], [6.599, 6.062, 11.037], [5.351, 6.306, 10.025], [3.931, 3.467, 7.332], [6.352, 2.299, 7.431], [4.395, 0.877, 6.52], [0.125, 0.099, 5.364], [2.744, 9.601, 5.57], [7.892, 1.544, 12.518], [3.608, 0.761, 14.54], [9.46, 7.758, 6.151], [1.103, 9.462, 12.344], [7.792, 2.586, 6.778], [8.871, 6.288, 5.931], [4.647, 0.837, 15.781], [8.273, 3.367, 10.505], [6.623, 5.859, 23.452], [8.246, 1.367, 5.788], [4.961, 9.879, 12.246], [8.867, 2.793, 7.989], [9.682, 3.406, 12.789], [2.251, 5.004, 8.862], [7.91, 5.144, 8.312], [1.245, 5.906, 12.788], [3.472, 9.816, 8.343], [10.466, 9.229, 9.854], [1.929, 2.664, 21.39], [1.657, 7.887, 22.214], [2.479, 9.565, 27.981], [6.746, 2.758, 24.091], [1.43, 9.581, 24.061], [5.486, 3.089, 18.899], [3.497, 1.837, 20.132], [7.721, 6.067, 27.984], [4.131, 9.641, 24.325], [6.684, 9.408, 24.103], [2.793, 7.815, 26.164], [10.536, 9.57, 27.931], [10.533, 6.074, 27.938], [3.607, 4.425, 22.329], [1.307, 2.765, 23.437], [6.574, 0.817, 27.552], [5.324, 4.324, 25.971], [9.166, 6.07, 26.462], [9.009, 4.344, 22.369], [5.61, 7.64, 23.877], [5.323, 0.817, 25.966], [8.049, 4.319, 26.168], [8.193, 6.216, 22.162], [8.048, 0.818, 26.168], [6.039, 10.147, 20.292], [5.279, 6.077, 27.929], [9.399, 6.109, 24.271], [3.468, 8.172, 18.069], [6.577, 4.319, 27.555], [5.517, 0.81, 23.95], [8.047, 7.819, 26.17], [5.218, 4.168, 23.808], [2.796, 0.817, 26.164], [10.576, 0.818, 25.978], [10.535, 2.568, 27.932], [7.722, 9.569, 27.984], [2.794, 4.321, 26.158], [3.911, 9.566, 26.448], [5.28, 9.57, 27.921], [10.916, 0.909, 23.823], [2.925, 9.664, 22.618], [1.331, 0.817, 27.559], [10.575, 4.321, 25.979], [6.573, 7.818, 27.556], [9.352, 7.872, 22.491], [1.332, 4.318, 27.559], [4.427, 0.597, 22.268], [1.329, 7.816, 27.562], [1.77, 0.744, 22.201], [2.478, 6.063, 27.982], [9.428, 9.592, 24.338], [2.478, 2.57, 27.975], [6.453, 7.56, 19.081], [7.295, 1.43, 16.486], [8.142, 2.501, 22.673], [3.914, 6.068, 26.45], [9.164, 9.569, 26.46], [5.281, 2.569, 27.92], [10.614, 4.419, 23.766], [7.722, 2.568, 27.979], [1.846, 6.83, 19.798], [2.586, 9.986, 14.545], [9.166, 2.568, 26.458], [10.782, 7.844, 23.903], [3.913, 2.57, 26.446], [4.204, 2.5, 24.343], [9.458, 2.605, 24.319], [10.576, 7.815, 25.978], [5.712, 3.083, 21.822], [5.212, 8.263, 20.576], [8.182, 9.588, 22.705], [5.323, 7.817, 25.968], [2.556, 4.244, 19.833], [1.108, 4.728, 21.856], [9.618, 5.952, 15.606], [8.176, 9.924, 18.14], [6.97, 5.195, 20.678], [5.154, 0.574, 18.242], [8.887, 6.865, 20.198], [11.273, 9.979, 19.731], [8.273, 8.044, 16.28], [2.032, 8.947, 18.83], [5.059, 5.879, 13.139], [6.55, 9.882, 12.079], [1.922, 6.268, 16.87], [1.426, 4.716, 13.875], [6.948, 0.785, 22.503], [1.458, 6.065, 23.916], [9.44, 0.862, 22.463], [2.439, 0.381, 17.791], [4.446, 6.332, 20.386], [0.296, 0.752, 14.079], [9.122, 7.518, 14.548], [2.643, 6.105, 22.046], [4.47, 0.63, 13.167], [10.497, 3.07, 15.709], [6.681, 10.28, 16.334], [9.388, 2.034, 18.198], [2.71, 2.095, 14.74], [0.269, 8.755, 14.839], [10.524, 4.677, 18.078], [5.893, 5.256, 19.132], [10.373, 8.028, 18.148], [7.078, 4.074, 12.718], [5.756, 8.783, 16.218], [0.849, 2.751, 13.955], [9.358, 0.822, 19.612], [7.747, 3.944, 15.822], [8.513, 7.792, 18.532], [2.699, 3.266, 17.337], [7.804, 2.032, 20.521], [7.835, 9.951, 14.364], [8.766, 9.771, 20.608], [9.123, 4.192, 16.91], [4.227, 6.038, 24.312], [3.841, 1.831, 17.781], [4.624, 5.393, 17.787], [2.219, 5.316, 18.339], [5.606, 1.526, 20.635], [6.775, 7.979, 21.963]]}, "run_times": ["melt and quench of 2 cells with the learned potential PET-MAD, 64 runs (192 atoms): 3,184 to 7,906 s each on 4 vCPUs (AMD EPYC, Intel Xeon).", "r²SCAN relaxation, 128 runs (192 atoms): 1,016 to 10,690 s each on 16 vCPUs (AMD EPYC, Intel Xeon).", "HSE06 single point, 4 runs (192 atoms): 844 to 1,442 s each on 16 vCPUs (AMD EPYC)."]}